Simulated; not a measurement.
{"step": "Ru(hfac)2(CO)2* → Ru(hfac)(CO)2* + hfac*", "abbreviations": {"hfac": "hexafluoroacetylacetonate, C5HO2F6"}, "face": "Ru(0001)", "about": "Part of a network of reactions for the thermal atomic layer deposition of Ru on itself. The slab was cut from the crystal at rev-vdW-DF2's lattice (a = 2.711, c = 4.276 Å), and is 6.4 Å thick, with its lowest 50% of atoms held. In rev-vdW-DF2's tests of this slab with Cl, CO and an adatom, a finer k-mesh than the energies' moved an energy of adsorption by up to 0.01 eV (0.5%), a wider cell (where the site was the same) by 0.01 eV (0.6%), and more held layers by 0.07 eV (3.3%), where the percentages are of those energies' mean size.", "method": "Plane-wave PAW DFT in our DFT code. rev-vdW-DF2 made the structures and vibrations, from starts that learned potentials proposed, and r²SCAN+rVV10, optB88-vdW and RPBE are single points on those structures. optB88-vdW is close kin to rev-vdW-DF2, so their agreement shows little, and RPBE has no dispersion, so it binds large fragments too weakly. A star marks what is adsorbed. Each fragment is alone in its cell on a clean face, where a film that grows is crowded and rough. Energies are electronic, with no zero-point energy unless they say so. The slab is Ru100, with its lowest 50 atoms held, in a cell of 1.59 nm² by 27.5 Å, with a dipole correction. Its k-mesh is 2×2 shifted for structures and 3×3 shifted for energies, which are extrapolated from a Gaussian smearing of 0.2 eV. Each energy had a search for lower electronic states. rev-vdW-DF2's also tested for a magnet, and the other methods have spin only where it found one. Wavenumbers are with the slab held still, so by the reduced mass the stretch of a bond to one of its atoms is too low, by up to about half where that atom is much the lighter. Reactants and products are each at their lowest found, and apart, from runs that aren't among those timed here. For a metal complex that any cycle doses, a whole silane, H2, O2, O3 and N2O, that is only among the forms in which it lands from the gas. Free molecules and solids were relaxed in rev-vdW-DF2 too, in cells and meshes of their own, and each method has one cutoff for them and the slab. Atoms count as bonded within 1.22 times the sum of their covalent radii plus 0.1 Å, and hollows of different stacking aren't told apart.", "search": "The learned potential PET-MAD began 64 scans, and refined the lowest. Another learned potential climbed from 32 copies of the lowest tops. DFT tried 2 of the lowest paths, and a lower one may exist. Moves between sites and conformers are taken to be faster than the step. One calculator jumped between all these structures, which is the likely cause of any warning on its trajectory's energy.", "known_errors": ["Against 15 barriers of small molecules on Ru, Rh, Ir and NiAl, derived from measurements (three are those of functionals that match molecular beams, one of them RPBE), the mean absolute error was 0.41 eV (46% of the mean size) in rev-vdW-DF2, 0.50 (55%) in r²SCAN+rVV10, 0.35 (39%) in optB88-vdW and 0.16 (18%) in RPBE. On average rev-vdW-DF2 put the 7 from the gas 0.56 eV (77%) too low, the 5 splittings on the surface 0.29 eV (31%) too low and the 3 recombinations 0.28 eV (22%) too high. In rev-vdW-DF2, 29 differences between them of over 0.2 eV (0.87 on average) were 58% off, and 86% had the right sign. So rev-vdW-DF2 missed our pass mark (0.2 eV and 25%, with differences under 50% off and 85% right in sign). RPBE met it. Trends between faces are barely tested. No measured case had a halogen, a precursor or a large ligand, or was on Mo or a silicide.", "In all 26 whole reactions that were checked against tabulated enthalpies (of metal halides, carbonyls and RuO₄), all four methods put the way from the gaseous precursor to the film too far uphill, by a mean 1.6 to 1.9 eV a molecule (47% to 57% of the mean size). Their spread doesn't show this error, and how it's shared among the steps is unknown.", "A random 162 steps were searched again on PET-MAD alone, about three times as hard and from another seed. In rev-vdW-DF2 its top was over 0.1 eV lower (about 14% of a typical barrier) in 24, and that much higher in 11. Only 10 of the lower ones were converged saddles that lead to the products, and those were at most 0.5 eV lower.", "As a test of the program alone, VASP made r²SCAN+rVV10 single points on the same structures for 1099 steps of smaller fragments without spin. Its barriers differed from our DFT code's by a mean 0.004 eV (0.6% of their mean size), and by at most 0.03."], "outcome": "The top is a saddle that was converged on DFT's forces, with a negative curvature along its mode. DFT relaxations from its two sides gave the structures before and after it. Those could stop at 0.05 eV/Å, so either may be a shelf and no true minimum. The saddle's mode hardly changes the reacting Ru–O distance, so it's mainly another motion, such as a turn, a slide or an approach to the slab.", "reaction_energy_eV": {"rev-vdW-DF2": -1.68, "r²SCAN+rVV10": -1.71, "optB88-vdW": -1.4, "RPBE": -1.43, "range": "0.31 eV, 20% of their mean size (0.31 eV without RPBE)", "signs": "agree"}, "in_rev-vdW-DF2": {"apart": {"Ru(hfac)2(CO)2*": "O to 1 Ru (×3); C to 1 Ru (×5)", "Ru(hfac)(CO)2*": "Ru to 3 Ru; C to 1 Ru (×4); O to 1 Ru (×2); C to 2 Ru", "hfac*": "O to 2 Ru (×2); C to 1 Ru (×2); C to 2 Ru"}, "along_the_path": {"before": {"eV_against_the_top_on_the_structures_mesh": -0.81, "parting_Ru1–O25_Å": 2.2, "bonded": "Ru to 1 Ru; C to 2 Ru; O to 1 Ru (×3); C to 1 Ru (×3)"}, "top": {"eV_against_the_top_on_the_structures_mesh": 0.0, "parting_Ru1–O25_Å": 2.17, "bonded": "Ru to 1 Ru; C to 2 Ru; O to 1 Ru (×3); C to 1 Ru (×3)"}, "after": {"eV_against_the_top_on_the_structures_mesh": -1.37, "parting_Ru1–O25_Å": 3.31, "bonded": "Ru to 3 Ru; C to 3 Ru (×2); O to 1 Ru (×3); O to 2 Ru; C to 1 Ru (×3)"}}, "at_the_top": {"bonds_to_the_slab_Å": {"Ru1–Ru(s)": [2.76], "C2–Ru(s)": [1.94, 2.53], "O3–Ru(s)": [2.25], "O20–Ru(s)": [2.05], "C21–Ru(s)": [2.25], "C22–Ru(s)": [2.23], "C24–Ru(s)": [2.24], "O25–Ru(s)": [2.1]}, "own_bonds_Å": {"Ru1–C2": 2.02, "C2–O3": 1.23, "Ru1–C4": 1.84, "C4–O5": 1.16, "Ru1–O6": 2.09, "O6–C7": 1.27, "C7–C8": 1.39, "C8–C10": 1.4, "Ru1–O11": 2.15, "C10–O11": 1.26, "C10–C12": 1.55, "C12–F13": 1.34, "C12–F14": 1.35, "C12–F15": 1.35, "C7–C16": 1.54, "C16–F17": 1.35, "C16–F18": 1.35, "C16–F19": 1.35, "O20–C21": 1.36, "C21–C22": 1.43, "C22–C24": 1.46, "Ru1–O25": 2.17, "C24–O25": 1.34, "C24–C26": 1.53, "C26–F27": 1.36, "C26–F28": 1.36, "C26–F29": 1.35, "C21–C30": 1.53, "C30–F31": 1.35, "C30–F32": 1.36, "C30–F33": 1.36}, "bader_charge_e": -1.48, "bader_charges_e": {"Ru1": 1.12, "C2": 0.58, "O3": -1.08, "C4": 0.92, "O5": -1.11, "O6": -1.03, "C7": 0.79, "C8": -0.01, "C10": 0.82, "O11": -1.05, "C12": 1.77, "F13": -0.62, "F14": -0.61, "F15": -0.62, "C16": 1.78, "F17": -0.61, "F18": -0.62, "F19": -0.62, "O20": -1.01, "C21": 0.51, "C22": -0.11, "C24": 0.52, "O25": -1.04, "C26": 1.73, "F27": -0.61, "F28": -0.64, "F29": -0.64, "C30": 1.73, "F31": -0.62, "F32": -0.64, "F33": -0.64}, "work_function_eV": {"clean": 5.29, "with_it": 5.35}, "d_band_centre_of_the_bonded_atoms_when_clean_eV": -1.46, "largest_move_of_a_slab_atom_Å": 0.15, "structure_Å": "Ru1 0.00 0.00 2.70; C2 1.79 0.05 1.77; O3 2.95 0.10 2.15; C4 0.24 1.79 3.10; O5 0.42 2.87 3.47; O6 1.33 -0.80 4.10; C7 1.23 -0.77 5.37; C8 0.17 -0.34 6.16; H9 0.27 -0.33 7.24; C10 -1.07 -0.03 5.58; O11 -1.38 -0.03 4.36; C12 -2.24 0.30 6.54; F13 -3.12 1.13 5.97; F14 -2.88 -0.85 6.88; F15 -1.79 0.87 7.68; C16 2.51 -1.32 6.04; F17 3.56 -0.54 5.74; F18 2.40 -1.36 7.39; F19 2.77 -2.57 5.61; O20 -2.38 -0.30 2.01; C21 -3.12 -1.43 2.15; C22 -2.57 -2.75 2.24; H23 -3.20 -3.51 2.73; C24 -1.14 -3.05 2.20; O25 -0.19 -2.09 2.18; C26 -0.69 -4.23 3.05; F27 -0.65 -3.84 4.35; F28 0.56 -4.66 2.74; F29 -1.53 -5.29 2.97; C30 -4.37 -1.20 3.00; F31 -4.08 -1.15 4.31; F32 -4.98 -0.03 2.67; F33 -5.30 -2.19 2.84; Ru(s) 0.85 -0.09 0.07; Ru(s) 3.61 -0.09 0.01; Ru(s) -1.87 -0.06 0.04; Ru(s) -3.22 -2.43 0.14; Ru(s) -0.45 -2.49 0.14"}}, "notes": ["Ru(hfac)2(CO)2* is taken as it lands from the gas, with no full bond from its Ru to the slab. A form with one may be much lower, and may be the one in which it lands on another face.", "In RPBE the reactant lies above the free molecule at this structure, so that method's rates here mean little."], "run_times": ["a search for a fragment's poses with the learned potential PET-MAD (133 atoms): 2,227 s on 16 vCPUs (AMD EPYC).", "a search for a step's saddles with the learned potential PET-MAD (133 atoms): 8,297 s on 16 vCPUs (Intel Xeon).", "rev-vdW-DF2 search for a saddle and its ends in our DFT code, with the learned potential PET-MAD choosing the steps, 2 runs (133 atoms): 1,863 to 37,831 s each on 16 vCPUs (AMD EPYC, Intel Xeon).", "rev-vdW-DF2 relaxation of a slab in our DFT code (100 atoms): 82 s on 16 vCPUs (AMD EPYC).", "rev-vdW-DF2 single point on a slab in our DFT code, with a search for lower electronic states, 2 runs (100 atoms): 43 to 1,062 s each on 16 vCPUs (AMD EPYC).", "r²SCAN+rVV10 single point on a slab in our DFT code, with a search for lower electronic states, 2 runs (100 to 133 atoms): 330 to 2,099 s each on 16 vCPUs (AMD EPYC, Intel Xeon).", "optB88-vdW single point on a slab in our DFT code, with a search for lower electronic states, 2 runs (100 to 133 atoms): 94 to 180 s each on 16 vCPUs (AMD EPYC).", "RPBE single point on a slab in our DFT code, with a search for lower electronic states, 2 runs (100 to 133 atoms): 73 to 136 s each on 16 vCPUs (AMD EPYC).", "searches for saddles and their ends with a learned potential, and not DFT (133 atoms): 29 s on one shared H100.", "rev-vdW-DF2 relaxation of a held top in our DFT code, with the learned potential PET-MAD choosing the steps (133 atoms): 244 s on 16 vCPUs (AMD EPYC).", "a run of our DFT code that needed more memory (133 atoms): 425 s on 16 vCPUs (AMD EPYC).", "rev-vdW-DF2 single point on a slab in our DFT code, with a search for lower electronic states (133 atoms): 627 s on 32 vCPUs (AMD EPYC).", "rev-vdW-DF2 force constants of an adsorbate by finite differences in our DFT code, 6 runs (133 atoms): 1,293 to 2,184 s each on 16 vCPUs (AMD EPYC)."]}